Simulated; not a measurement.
{"formula": "Y5ZrZn4", "space_group": "P4/mmm", "property": "magnetic ground state among collinear orders", "method": {"name": "r²SCAN", "program": "dft", "known_error": "On metals with no moment on V to Ni or in an f shell in our tests, it told rightly whether a magnet has a net moment or is an antiferromagnet in 4 of 7, gave moments to 7 of 18 that have no magnetic order, and made weak magnets' moments several times too large. Its competing phases and elements may have used any of our builds. Put on one zero, their energies agreed within 0.13 meV per atom in nine of ten, but about one magnetic run in fifty ended in another state."}, "notes": ["The moments are spins alone, and a site's is that within a sphere whose radius is about 0.4 of its atom's shortest bond.", "r²SCAN can give a metal moments that are too large, or that the real one lacks, and can choose the wrong order."], "caution": "Some of these results are doubtful; see the notes after them.", "structure": {"cell": {"a": 3.534, "c": 19.04}, "sites": [["Y", "1a", 0, 0, 0], ["Y", "2g", 0, 0, 0.1887], ["Y", "2g", 0, 0, 0.3799], ["Zr", "1d", 0.5, 0.5, 0.5], ["Zn", "2h", 0.5, 0.5, 0.0945], ["Zn", "2h", 0.5, 0.5, 0.2842]], "relaxed_in": "r²SCAN", "starting_structure": "a calculated one from the Alexandria database"}, "values": {"magnetic_order": "antiferromagnetic", "kind_of_order_is_decided_in_this_method": true, "net_moment_μB_per_formula_unit": 0.0, "site_moments_μB": {"Zr": [0.76, -0.76]}, "list_of_orders": [{"order": "the ground state's order (spins opposed in all of the Zr–Zr pairs at 3.52 Å and all at 19.15 Å)", "energy_meV_per_magnetic_atom": -33}, {"order": "spins opposed in all of the Zr–Zr pairs at 3.52 Å and none at 19.15 Å", "energy_meV_per_magnetic_atom": -30}, {"order": "spins opposed in half of the Zr–Zr pairs at 3.52 Å and none at 19.15 Å (0.3 μB on Zr)", "energy_meV_per_magnetic_atom": -1.9}, {"order": "no moments", "energy_meV_per_magnetic_atom": 0}]}, "ground_state": {"method": "r²SCAN", "program": "dft", "energy_above_hull_meV_per_atom": 40}, "notes_on_the_results": {"notes": ["By their coarse meshes of k-points, the list's energies can be several meV off.", "Spins are opposed in all of the Zr–Zr pairs at 3.53 Å and in none at 5.00 Å. The spins form alternating (111) layers, 2.5 Å apart.", "This is the lowest state found from 14 collinear starts. The list's distances and energies, per Zr, are from rougher runs with fewer k-points, on the structure relaxed from parallel spins. With the two compared states relaxed and with the full k-points, this state lies 42 meV per Zr below the state without moments."]}}